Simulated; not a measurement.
{"formula": "Ba6Pd3Au", "space_group": "P2_1/m", "property": "Bader charges", "method": {"name": "r²SCAN, with Bader's analysis of the density", "program": "our DFT code", "known_error": "In our tests on over 100 crystals, our DFT code's and VASP's mean charges of an element differed by 0.01 e in the median, and by about 0.3 e at most, in perchlorates, where our DFT code's match a calculation with all the electrons."}, "notes": ["Sites are numbered by element in the order of the structure's list, and are given only where an element's atoms differ by 0.05 e or more.", "A Bader charge is not an oxidation state: in a salt it's usually smaller, and in an alloy it also counts how the atoms share the space.", "Our own script averages the atoms' charges, and gives any maximum of the density on a bond between two like atoms of a non-metal or metalloid to those atoms.", "Electrons between the atoms, as in an electride, count as an atom's unless the density has a maximum there.", "The values leave out spin–orbit coupling."], "structure": {"cell": {"a": 13.239, "b": 4.632, "c": 13.379, "beta": 109.65}, "sites": [["Ba", "2e", 0.0415, 0.25, 0.3938], ["Ba", "2e", 0.1054, 0.25, 0.9389], ["Ba", "2e", 0.3851, 0.25, 0.5407], ["Ba", "2e", 0.573, 0.25, 0.9048], ["Ba", "2e", 0.7114, 0.25, 0.246], ["Ba", "2e", 0.7683, 0.25, 0.736], ["Pd", "2e", 0.0609, 0.25, 0.165], ["Pd", "2e", 0.3427, 0.25, 0.9209], ["Pd", "2e", 0.7986, 0.25, 0.5031], ["Au", "2e", 0.4485, 0.25, 0.303]], "relaxed_in": "r²SCAN", "starting_structure": "a calculated one from the Alexandria database"}, "values": {"mean_charges_e": {"Ba": 1.06, "Pd": -1.63, "Au": -1.47}, "charges_of_unlike_sites_e": {"Ba1": 0.98, "Ba2": 1.08, "Ba3": 1.1, "Ba4": 1.08, "Ba5": 1.03, "Ba6": 1.08, "Pd1": -1.6, "Pd2": -1.6, "Pd3": -1.68}, "mean_basin_volumes_Å3": {"Ba": 34.7, "Pd": 43.9, "Au": 46.5}}, "ground_state": {"method": "r²SCAN", "program": "our DFT code", "energy_above_hull_meV_per_atom": 28, "magnetic_order": "none"}, "run_times": {"this_property": ["Our DFT code, r²SCAN single point with Bader charges (20 atoms, 120 k-points): 39 s on 16 vCPUs (AMD EPYC)."]}}